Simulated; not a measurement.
{"material": "amorphous SiO₂/largely crystalline HfO₂ with an oxide layer of 75% Ti and 25% Eu", "family": "dipole layers between amorphous silica and largely crystalline hafnia", "design": {"dopant": "Eu", "codopant": "Ti", "share": 75}, "added_cations_1e14_per_cm2": {"Eu": 1.81, "Ti": 5.44}, "method": "Learned potentials made this structure. NEP89 quenched the two films, and PET-MAD relaxed them, and then, with every mass set to 25 u, melted the middle of the stack at 5000 K, held it at 3200 K for 4.5 ps, cooled it to 1400 K in 9 ps and then to 100 K, and relaxed it. r²SCAN in VASP at 420 eV (PAW, Γ point, dipole correction) then relaxed it for up to 12 steps, towards 0.12 eV/Å. Atoms tagged 0 stayed where the potentials put them, and those tagged 2 moved as one body. A threshold shift is the vacuum step of a blank, which is the same stack with a layer of HfO₂, less this stack's. The learned potential is poor for open 4f shells, so it melted Y in place of Eu, and only the DFT relaxation tells the two apart. There Eu is trivalent, with its 4f electrons held in the core, so their levels are left out of the gap. Our DFT code has no PAW file of Eu, Gd or Yb with 4f in the core, so VASP calculated these cells. The undoped ones are our DFT code's.", "check_against_measurements": "This method missed its check: for six elements, differences between mean shifts were 0.32 V off, where 0.25 was allowed and predicting no change gives 0.44. That supports a large change's direction, and not its size. The other quantities are unchecked. No measured shift was compared for Eu. Measured with Ti alone, in other stacks: about +0.25 V for 1 nm of its oxide (Maeng et al., Applied Physics Letters 96, 082905, 2010).", "limits": "There is no silicon channel, gate metal or fixed charge, and the layer was put at the interface by hand. The potentials have no explicit long-range electrostatics. PET-MAD's energies favour large dipoles more than r²SCAN's do, so it probably exaggerates differences between layers. The slab's free faces can set its gap. The melt's height is fixed by an assumed volume for each oxide, which the added thickness mostly repeats.", "note": "This is one small glass. Its step scatters from glass to glass by 0.6 to 1.2 V, depending on the layer, so only the mean of many is a prediction. A state's shares are of its weight inside VASP's PAW spheres, and another division would give other shares.", "zero_of_the_shifts": "The blank only adds HfO₂ to HfO₂, which should shift nothing, yet its vacuum step lies 0.26 ± 0.05 V from that of the stack with no layer, for an unknown cause. So the zero of these shifts is unsure by about that much, and those from the blank were mostly more negative than the measured ones. This layer's mean shift is negative from the blank and positive from the stack with no layer, so the calculation doesn't show which way it moves a threshold.", "threshold_shift_of_all_cells_V": {"mean": -0.197, "standard_error": 0.057, "cells": 125, "mean_from_the_stack_with_no_layer": 0.061}, "r2SCAN": {"vacuum_step_hafnia_less_silica_eV": -1.274, "slab_gap_eV": 3.138, "highest_filled_state_shares": {"Si": 0.0, "O": 0.95, "Hf": 0.05, "Ti": 0.0, "Eu": 0.0}, "lowest_empty_state_shares": {"Si": 0.0, "O": 0.08, "Hf": 0.05, "Ti": 0.85, "Eu": 0.02}, "threshold_shift_V": -0.352, "largest_force_left_eV_per_angstrom": 0.093, "dopants": {"Eu": {"effective_coordination_number": 5.99, "oxygen_bond_angstrom": 2.36, "share_of_its_oxygens_on_Si": 0.31, "share_of_its_oxygens_on_Hf": 0.85}, "Ti": {"effective_coordination_number": 4.74, "oxygen_bond_angstrom": 1.903, "share_of_its_oxygens_on_Si": 0.11, "share_of_its_oxygens_on_Hf": 0.85}}, "Si_O_Si_bridges": 42, "oxygens_on_one_Si": 12, "O_O_bonds": 0}, "structure_from_the_learned_potentials": {"cell_angstrom": [10.5, 10.5, 29.0], "elements": "Si Si O O Si O O Si O Si Si Si O O O O Si Si O O O O Si O O O O O Si O Si O O O O O Si O Si O Si O O O O O O O O O Si O Si Si Si Si O Si O O O O O Si Si O O O O O O Si O O O O O O Hf O O O O O Hf O O Hf O Hf O O Hf O O O Hf Hf O Hf Hf O O Hf O O O O Hf Hf O Hf Hf Hf O O O O Hf O O O O O O O Hf O Hf Hf O O Hf O O O O Hf Hf Hf O Hf O O O O O Ti O O O O O Ti Eu Ti Ti O Ti O Ti O O Eu O O O", "tags": "10011110111001011101001010100101101010011100011111101000111000010011101011221221211222222111112112122221121222212121111222111111212221212121112211111111111111111111111", "positions_angstrom": [[9.551, 4.101, 12.917], [10.06, 7.42, 6.346], [2.42, 7.739, 7.485], [3.634, 7.934, 9.734], [8.583, 1.399, 12.172], [0.767, 3.536, 9.468], [6.294, 4.469, 10.564], [6.4, 3.985, 6.893], [5.564, 10.072, 10.571], [1.189, 0.894, 12.166], [4.028, 8.874, 16.163], [7.18, 6.887, 6.04], [9.618, 8.591, 7.398], [4.098, 0.987, 12.255], [2.889, 2.609, 8.409], [0.726, 9.022, 9.717], [10.478, 4.582, 10.341], [7.58, 4.843, 9.671], [6.654, 5.325, 5.95], [0.312, 4.189, 11.901], [2.307, 5.9, 5.689], [6.117, 7.909, 5.309], [4.849, 4.759, 11.251], [0.992, 3.598, 6.883], [3.888, 4.204, 10.098], [8.722, 7.001, 5.48], [9.541, 7.834, 11.499], [6.251, 1.048, 8.457], [8.091, 9.01, 7.763], [4.765, 3.927, 12.605], [3.432, 8.661, 8.335], [1.848, 0.718, 10.671], [1.191, 9.944, 12.86], [0.709, 1.144, 8.33], [8.934, 4.109, 10.155], [4.889, 4.062, 7.462], [8.264, 6.811, 11.821], [2.571, 5.163, 8.163], [4.986, 8.916, 5.934], [0.246, 6.148, 9.97], [1.459, 10.481, 9.274], [8.21, 0.52, 13.487], [0.806, 8.001, 5.442], [0.138, 6.085, 7.107], [6.625, 2.439, 6.312], [5.834, 9.824, 13.232], [7.628, 1.151, 10.879], [8.883, 5.562, 12.792], [10.131, 1.24, 11.797], [7.847, 6.365, 10.269], [3.381, 7.546, 11.269], [2.778, 10.134, 8.328], [0.424, 7.66, 10.642], [1.266, 2.675, 8.218], [3.678, 4.028, 8.529], [6.469, 0.862, 6.832], [4.316, 6.268, 11.604], [4.806, 10.082, 12.013], [4.504, 7.438, 15.54], [7.447, 4.266, 8.092], [7.717, 10.283, 6.776], [4.834, 8.659, 7.541], [3.55, 8.438, 5.248], [6.811, 0.239, 9.789], [1.484, 5.181, 6.938], [7.299, 7.582, 7.526], [1.809, 1.995, 13.228], [7.816, 9.562, 9.26], [8.448, 2.932, 12.755], [5.354, 0.035, 5.907], [9.964, 7.716, 14.187], [2.321, 7.546, 5.87], [3.808, 8.818, 12.148], [10.296, 3.839, 19.15], [3.671, 4.386, 23.701], [6.116, 7.88, 23.749], [3.366, 1.614, 15.576], [6.436, 6.128, 21.937], [7.553, 0.88, 22.217], [2.531, 7.878, 20.054], [3.715, 6.125, 21.74], [1.078, 9.836, 18.111], [3.556, 8.741, 17.752], [8.97, 9.628, 21.74], [7.553, 4.379, 22.223], [8.924, 7.88, 23.697], [3.67, 0.881, 23.692], [2.304, 7.877, 22.218], [6.111, 0.876, 23.742], [0.011, 5.994, 15.176], [6.022, 9.91, 18.817], [10.159, 1.885, 16.489], [7.888, 9.79, 19.328], [8.676, 6.515, 15.92], [8.918, 0.882, 23.693], [7.991, 7.88, 20.056], [3.896, 2.446, 13.569], [10.218, 6.128, 23.326], [5.073, 2.442, 17.71], [2.304, 4.379, 22.223], [4.969, 9.626, 23.32], [6.435, 2.63, 21.934], [1.19, 9.629, 21.939], [3.19, 5.722, 15.868], [0.486, 7.539, 16.541], [6.115, 4.375, 23.752], [0.177, 6.43, 18.98], [8.963, 2.633, 21.74], [4.967, 6.127, 23.328], [2.301, 0.88, 22.221], [3.714, 2.636, 21.742], [1.489, 7.878, 18.26], [7.556, 7.878, 22.222], [3.756, 2.747, 19.272], [1.185, 6.128, 21.931], [5.618, 1.797, 14.483], [7.331, 5.831, 18.103], [5.054, 4.5, 19.191], [8.736, 6.09, 19.553], [8.922, 4.386, 23.698], [3.717, 9.626, 21.736], [1.184, 2.629, 21.931], [9.451, 0.797, 18.882], [5.184, 10.011, 16.04], [7.408, 8.706, 15.192], [2.506, 4.452, 20.039], [8.317, 2.682, 15.94], [10.065, 3.989, 14.493], [10.217, 9.627, 23.328], [8.719, 2.586, 19.598], [0.866, 7.876, 23.748], [0.86, 0.88, 23.75], [4.966, 2.628, 23.327], [1.882, 6.69, 14.56], [0.865, 4.376, 23.748], [7.842, 4.372, 20.179], [3.674, 7.879, 23.691], [4.281, 9.436, 19.585], [10.215, 2.629, 23.325], [4.005, 6.158, 19.691], [7.203, 4.273, 15.657], [1.183, 8.762, 14.374], [6.44, 9.627, 21.929], [8.964, 6.13, 21.74], [3.065, 4.088, 14.79], [7.45, 1.081, 20.202], [3.41, 0.85, 19.77], [5.04, 1.382, 16.189], [7.279, 1.042, 16.094], [2.765, 6.152, 17.947], [5.068, 5.214, 16.481], [10.303, 9.858, 15.527], [8.854, 9.217, 17.579], [10.212, 0.117, 17.324], [6.653, 6.477, 14.87], [6.859, 10.39, 14.548], [1.279, 4.577, 18.521], [2.706, 9.37, 15.425], [6.313, 4.459, 17.585], [1.107, 4.853, 16.536], [9.08, 8.36, 15.848], [5.163, 7.649, 19.919], [7.055, 7.177, 12.799], [1.486, 2.763, 15.63], [7.825, 3.077, 17.83], [1.774, 7.394, 11.549], [2.258, 3.054, 17.942]]}, "structure_after_r2SCAN": {"cell_angstrom": [10.5, 10.5, 29.0], "elements": "Si Si O O Si O O Si O Si Si Si O O O O Si Si O O O O Si O O O O O Si O Si O O O O O Si O Si O Si O O O O O O O O O Si O Si Si Si Si O Si O O O O O Si Si O O O O O O Si O O O O O O Hf O O O O O Hf O O Hf O Hf O O Hf O O O Hf Hf O Hf Hf O O Hf O O O O Hf Hf O Hf Hf Hf O O O O Hf O O O O O O O Hf O Hf Hf O O Hf O O O O Hf Hf Hf O Hf O O O O O Ti O O O O O Ti Eu Ti Ti O Ti O Ti O O Eu O O O", "tags": "10011110111001011101001010100101101010011100011111101000111000010011101011221221211222222111112112122221121222212121111222111111212221212121112211111111111111111111111", "positions_angstrom": [[9.509, 4.258, 12.828], [10.06, 7.42, 6.346], [2.42, 7.739, 7.485], [3.634, 7.955, 9.741], [8.674, 1.513, 12.083], [0.785, 3.563, 9.467], [6.328, 4.623, 10.497], [6.4, 3.985, 6.893], [5.6, 10.084, 10.534], [1.276, 1.047, 12.094], [4.178, 9.027, 15.937], [7.18, 6.887, 6.04], [9.618, 8.591, 7.398], [4.19, 1.038, 12.214], [2.889, 2.609, 8.409], [0.752, 9.094, 9.707], [10.526, 4.677, 10.288], [7.619, 4.934, 9.606], [6.654, 5.325, 5.95], [0.315, 4.386, 11.876], [2.307, 5.9, 5.689], [6.117, 7.909, 5.309], [4.894, 4.822, 11.21], [0.992, 3.598, 6.883], [3.925, 4.208, 10.091], [8.722, 7.001, 5.48], [9.554, 7.914, 11.404], [6.251, 1.048, 8.457], [8.091, 9.01, 7.763], [4.955, 3.978, 12.551], [3.432, 8.661, 8.335], [1.939, 0.818, 10.612], [1.212, 10.091, 12.755], [0.709, 1.144, 8.33], [8.974, 4.222, 10.113], [4.889, 4.062, 7.462], [8.24, 6.944, 11.663], [2.571, 5.163, 8.163], [4.986, 8.916, 5.934], [0.335, 6.232, 9.91], [1.492, 10.525, 9.27], [8.375, 0.632, 13.409], [0.806, 8.001, 5.442], [0.138, 6.085, 7.107], [6.625, 2.439, 6.312], [5.966, 9.905, 13.147], [7.694, 1.198, 10.822], [8.749, 5.672, 12.678], [10.232, 1.461, 11.708], [7.901, 6.481, 10.102], [3.394, 7.597, 11.283], [2.778, 10.134, 8.328], [0.458, 7.735, 10.606], [1.266, 2.675, 8.218], [3.678, 4.028, 8.529], [6.469, 0.862, 6.832], [4.282, 6.287, 11.603], [4.874, 10.12, 11.986], [4.636, 7.567, 15.368], [7.447, 4.266, 8.092], [7.717, 10.283, 6.776], [4.834, 8.659, 7.541], [3.55, 8.438, 5.248], [6.851, 0.26, 9.776], [1.484, 5.181, 6.938], [7.299, 7.582, 7.526], [1.955, 2.118, 13.146], [7.849, 9.575, 9.256], [8.457, 3.043, 12.666], [5.354, 0.035, 5.907], [10.132, 7.779, 14.005], [2.321, 7.546, 5.87], [3.865, 8.861, 12.159], [10.559, 3.895, 18.907], [3.886, 4.612, 23.443], [6.331, 8.107, 23.49], [3.624, 1.739, 15.498], [6.651, 6.355, 21.678], [7.768, 1.107, 21.958], [2.711, 8.092, 19.821], [3.93, 6.352, 21.482], [1.227, 10.0, 17.914], [3.672, 8.949, 17.515], [9.185, 9.854, 21.481], [7.768, 4.606, 21.964], [9.139, 8.107, 23.439], [3.885, 1.108, 23.433], [2.519, 8.104, 21.96], [6.326, 1.102, 23.483], [0.197, 6.104, 15.018], [6.135, 10.181, 18.568], [10.248, 1.988, 16.261], [8.002, 10.015, 19.087], [8.915, 6.612, 15.806], [9.132, 1.109, 23.435], [8.148, 8.114, 19.819], [4.086, 2.512, 13.508], [10.433, 6.354, 23.067], [5.324, 2.63, 17.605], [2.519, 4.606, 21.964], [5.184, 9.853, 23.062], [6.65, 2.857, 21.676], [1.405, 9.855, 21.68], [3.353, 5.842, 15.684], [0.726, 7.708, 16.311], [6.33, 4.602, 23.494], [0.311, 6.595, 18.739], [9.178, 2.86, 21.482], [5.182, 6.353, 23.07], [2.516, 1.107, 21.962], [3.929, 2.863, 21.484], [1.649, 8.055, 18.054], [7.771, 8.104, 21.964], [3.969, 2.964, 19.114], [1.4, 6.354, 21.673], [5.836, 1.896, 14.375], [7.457, 6.053, 17.884], [5.247, 4.707, 19.039], [8.87, 6.336, 19.3], [9.137, 4.612, 23.44], [3.932, 9.852, 21.478], [1.399, 2.855, 21.673], [9.575, 0.954, 18.662], [5.385, 10.114, 15.866], [7.581, 8.786, 15.037], [2.716, 4.674, 19.826], [8.447, 2.822, 15.702], [10.051, 4.148, 14.393], [10.432, 9.854, 23.069], [8.919, 2.779, 19.354], [1.081, 8.103, 23.49], [1.075, 1.107, 23.491], [5.181, 2.855, 23.069], [2.061, 6.791, 14.378], [1.08, 4.603, 23.49], [8.084, 4.586, 19.923], [3.888, 8.106, 23.432], [4.413, 9.653, 19.337], [10.43, 2.856, 23.067], [4.201, 6.38, 19.449], [7.305, 4.395, 15.466], [1.354, 8.839, 14.195], [6.655, 9.854, 21.67], [9.178, 6.357, 21.481], [3.253, 4.195, 14.631], [7.619, 1.312, 19.96], [3.554, 1.07, 19.569], [5.308, 1.496, 16.132], [7.45, 1.154, 16.005], [2.932, 6.353, 17.742], [5.204, 5.348, 16.329], [10.471, 9.943, 15.339], [8.992, 9.34, 17.394], [10.329, 0.243, 17.114], [6.788, 6.569, 14.687], [7.004, 10.485, 14.455], [1.483, 4.761, 18.322], [2.908, 9.549, 15.129], [6.484, 4.609, 17.419], [1.31, 4.996, 16.344], [9.264, 8.457, 15.665], [5.325, 7.893, 19.654], [7.016, 7.368, 12.578], [1.67, 2.839, 15.508], [8.055, 3.288, 17.594], [1.779, 7.507, 11.574], [2.53, 3.264, 17.747]]}, "run_times": ["melt and quench of 2 cells with the learned potential PET-MAD, 64 runs (167 atoms): 2,162 to 5,588 s each on 4 vCPUs (AMD EPYC, Intel Xeon).", "r²SCAN relaxation in VASP, 128 runs (167 atoms): 905 to 18,581 s each on 16 vCPUs (AMD EPYC, Intel Xeon).", "HSE06 single point in VASP, 4 runs (167 atoms): 1,545 to 2,309 s each on 16 vCPUs (AMD EPYC)."]}